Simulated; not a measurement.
{"formula": "WCr3B2", "space_group": "Fmm2", "property": "plasma frequency and Fermi velocity", "method": {"name": "r²SCAN", "program": "The DFT code and BoltzTraP2 26.3.1", "known_error": "In our tests on 28 metals, its plasma frequencies missed the measured ones by 13% in the median and were mostly too high, most of all in the magnets Fe and FeSn, at 1.7 and 2.6 times the measured."}, "notes": ["BoltzTraP2 interpolated the bands from 2431 irreducible k-points. The sums over the Fermi surface are at 300 K, without spin–orbit coupling. The plasma frequency is Drude's, unscreened. All electrons are taken to have one mean free path λ, which isn't calculated. Correlations that make electrons heavier are left out.", "These are the figures of the magnetic order that is given, and can change much with that order.", "The remaining notes are on the crystal's structure and ground state.", "r²SCAN puts the magnetic metals Cr, Fe and Co too low in energy beside many of their compounds, so one that has been made can seem unstable, most of all where that element is among its competing phases.", "r²SCAN can give a metal moments that are too large, or that the real one lacks, and can choose the wrong order."], "structure": {"cell": {"a": 4.396, "b": 7.476, "c": 7.443}, "sites": [["W", "4a", 0, 0, 0], ["Cr", "4a", 0, 0, 0.3335], ["Cr", "8c", 0, 0.1702, 0.6614], ["B", "8b", 0.25, 0.25, 0.4088]], "relaxed_in": "r²SCAN", "starting_structure": "a calculated one from the Open Quantum Materials Database"}, "values": {"plasma_frequency_eV": 3.52, "rms_fermi_velocity_1e5_m_per_s": 2.63, "resistivity_times_mean_free_path_1e-16_ohm_m2": 11.5, "lowest_plasma_frequency_eV": 3.02, "highest_plasma_frequency_eV": 4.34, "resistivity_times_mean_free_path_along_best_axis_1e-16_ohm_m2": 7.61, "resistivity_times_mean_free_path_along_worst_axis_1e-16_ohm_m2": 15.6}, "ground_state": {"method": "r²SCAN", "program": "dft", "energy_above_hull_meV_per_atom": 106, "magnetic_order": "antiferromagnetic"}, "notes_on_the_results": {"notes": ["The plasma frequency is 4.34 eV along a, 3.03 along c and 3.02 along b, with a root mean square of 3.52. On their own k-mesh, these sums have 0.70 states per eV and atom at the Fermi level.", "The resistivity times λ is 7.61 × 10⁻¹⁶ Ω m² along a, 15.3 along c and 15.6 along b, with a harmonic mean of 11.5."]}, "run_times": {"this_property": ["r²SCAN single point with band energies, 7 runs (6 atoms, 1,372 k-points, spin-polarised): from 24 s (bands at 320 k-points) to 34 s (bands at 811 k-points) on 16 vCPUs (AMD EPYC), summing to 3.2 min.", "BoltzTraP2, band interpolation and Boltzmann transport, 3 runs (6 atoms): from 8 s (10 bands, 328 irreducible k-points) to 40 s (12 bands, 2,431 irreducible k-points) on 4 vCPUs (AMD EPYC), summing to 57 s.", "Together these used 55 vCPU-minutes."]}}